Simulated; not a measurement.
{"series": "Al(CH3)Cl* → Al(CH3)* + Cl*, on the clean faces of conductors", "what_changes": "the face", "about": "These values are gathered from the members' own records, and the series may have further members that aren't given here. A pair of members is compared in the methods that have both. The methods disagree on it if two put it in opposite orders, each by more than any stated margin, and it's otherwise too close to tell if one is within that margin. Signs are counted likewise. A percentage is null where the mean size is within the margin. Agreement between methods doesn't show that they're right.", "quantities": [{"quantity": "the reaction's energy, in eV", "methods_and_checks": ["Plane-wave PAW DFT. rev-vdW-DF2 made the structures and vibrations, from starts that learned potentials proposed, and r²SCAN+rVV10, optB88-vdW and RPBE are single points on those structures. optB88-vdW is close kin to rev-vdW-DF2, so their agreement shows little, and RPBE has no dispersion, so it binds large fragments too weakly. A star marks what is adsorbed. Each fragment is alone in its cell on a clean face, where a film that grows is crowded and rough. Energies are electronic, with no zero-point energy unless they say so. Against 9 binding energies of H, O and small molecules on Ru, Rh and Ir, derived from measurements, the mean absolute error was 0.33 eV (29% of the mean size) in rev-vdW-DF2, 0.49 (43%) in r²SCAN+rVV10, 0.33 (29%) in optB88-vdW and 0.29 (25%) in RPBE. In rev-vdW-DF2, all of them were too strong. RPBE's error is mostly that of NH₃ and two alkanes, which it binds too weakly or not at all. In rev-vdW-DF2, 7 differences between them of over 0.2 eV (0.61 on average) were 25% off, and 100% had the right sign. So rev-vdW-DF2 missed our pass mark (0.2 eV and 25%, with differences under 50% off and 85% right in sign). Trends between faces are barely tested. No measured case had a halogen, a precursor or a large ligand, or was on Mo or a compound. In all 26 whole reactions that were checked against tabulated enthalpies (of metal halides, carbonyls and RuO₄), all four methods put the way from the gaseous precursor to the film too far uphill, by a mean 1.6 to 1.9 eV a molecule (47% to 57% of the mean size). Their spread doesn't show this error, and how it's shared among the steps is unknown."], "members": [{"member": "Al₃Sc(111)", "rev-vdW-DF2": 0.03, "r²SCAN+rVV10": -0.02, "optB88-vdW": 0.04, "RPBE": 0.07}, {"member": "Al₃Ta(110)", "rev-vdW-DF2": 0.48, "r²SCAN+rVV10": 0.54, "optB88-vdW": 0.48, "RPBE": 0.39}, {"member": "Al₃Ti(110)", "rev-vdW-DF2": 0.25, "r²SCAN+rVV10": 0.26, "optB88-vdW": 0.27, "RPBE": 0.19}, {"member": "Co(0001)", "rev-vdW-DF2": -0.27, "r²SCAN+rVV10": -0.42, "optB88-vdW": -0.21, "RPBE": -0.18}, {"member": "CoAl(110)", "rev-vdW-DF2": -0.3, "r²SCAN+rVV10": -0.36, "optB88-vdW": -0.24, "RPBE": -0.2}, {"member": "Cu(111)", "rev-vdW-DF2": 0.21, "r²SCAN+rVV10": 0.07, "optB88-vdW": 0.27, "RPBE": 0.32}, {"member": "D0₂₃-ZrAl₃(110)", "rev-vdW-DF2": -0.05, "r²SCAN+rVV10": -0.11, "optB88-vdW": -0.01, "RPBE": -0.1}, {"member": "IrAl(110)", "rev-vdW-DF2": 0.1, "r²SCAN+rVV10": 0.02, "optB88-vdW": 0.18, "RPBE": 0.16}, {"member": "Mo(110)", "note": "Al(CH3)Cl* has a pose 0.72 eV lower in rev-vdW-DF2 that counts as broken, though its Al–Cl distance is only 3.02 Å, so its energy depends on where a bond is taken to end.", "rev-vdW-DF2": -0.94, "r²SCAN+rVV10": -0.97, "optB88-vdW": -0.91, "RPBE": -0.86}, {"member": "Mo(111)", "rev-vdW-DF2": -0.2, "r²SCAN+rVV10": -0.26, "optB88-vdW": -0.18, "RPBE": -0.13}, {"member": "Mo(321)", "rev-vdW-DF2": -0.79, "r²SCAN+rVV10": -0.85, "optB88-vdW": -0.79, "RPBE": -0.87}, {"member": "Ni(111)", "rev-vdW-DF2": -0.22, "r²SCAN+rVV10": -0.28, "optB88-vdW": -0.15, "RPBE": -0.08}, {"member": "NiAl(100)", "rev-vdW-DF2": -0.55, "r²SCAN+rVV10": -0.61, "optB88-vdW": -0.54, "RPBE": -0.64}, {"member": "NiAl(110)", "rev-vdW-DF2": 0.4, "r²SCAN+rVV10": 0.31, "optB88-vdW": 0.45, "RPBE": 0.49}, {"member": "Ni₂Al₃(10-11)", "rev-vdW-DF2": -0.47, "r²SCAN+rVV10": -0.56, "optB88-vdW": -0.46, "RPBE": -0.53}, {"member": "Rh(100)", "rev-vdW-DF2": -0.58, "r²SCAN+rVV10": -0.68, "optB88-vdW": -0.52, "RPBE": -0.48}, {"member": "Rh(111)", "rev-vdW-DF2": -0.2, "r²SCAN+rVV10": -0.25, "optB88-vdW": -0.12, "RPBE": -0.05}, {"member": "Rh(211)", "rev-vdW-DF2": -0.5, "r²SCAN+rVV10": -0.49, "optB88-vdW": -0.53, "RPBE": -0.67}, {"member": "RhAl(110)", "rev-vdW-DF2": -0.06, "r²SCAN+rVV10": -0.17, "optB88-vdW": 0.01, "RPBE": 0.04}, {"member": "Ru(0001)", "rev-vdW-DF2": -0.44, "r²SCAN+rVV10": -0.46, "optB88-vdW": -0.36, "RPBE": -0.32}, {"member": "RuAl(100)", "rev-vdW-DF2": 0.46, "r²SCAN+rVV10": 0.69, "optB88-vdW": 0.49, "RPBE": 0.42}, {"member": "RuAl(110)", "rev-vdW-DF2": -0.1, "r²SCAN+rVV10": -0.11, "optB88-vdW": -0.05, "RPBE": 0.01}, {"member": "W(110)", "note": "Al(CH3)Cl* is 0.48 eV higher in rev-vdW-DF2 in the lowest pose found with no bond past the usual limit.", "rev-vdW-DF2": -0.35, "r²SCAN+rVV10": -0.39, "optB88-vdW": -0.35, "RPBE": -0.4}, {"member": "γ-TiAl(110)", "rev-vdW-DF2": 0.12, "r²SCAN+rVV10": 0.15, "optB88-vdW": 0.14, "RPBE": 0.12}, {"member": "η₂-CuAl(001)", "rev-vdW-DF2": 0.11, "r²SCAN+rVV10": 0.24, "optB88-vdW": 0.06, "RPBE": -0.05}, {"member": "θ-CuAl₂(001)", "rev-vdW-DF2": 0.26, "r²SCAN+rVV10": 0.23, "optB88-vdW": 0.34, "RPBE": 0.2}, {"member": "θ-CuAl₂(101)", "rev-vdW-DF2": 0.01, "r²SCAN+rVV10": -0.14, "optB88-vdW": 0.09, "RPBE": -0.06}], "agreement": {"margin": 0.05, "all methods but RPBE": {"on_each_member's_sign": {"agree": 21, "disagree": 1, "too_close_to_tell": 5}, "on_each_pair's_order": {"agree": 305, "disagree": 6, "too_close_to_tell": 40}}, "all methods": {"on_each_member's_sign": {"agree": 19, "disagree": 1, "too_close_to_tell": 7}, "on_each_pair's_order": {"agree": 291, "disagree": 19, "too_close_to_tell": 41}}, "r²SCAN+rVV10 against rev-vdW-DF2": {"on_each_member's_sign": {"agree": 23, "disagree": 0, "too_close_to_tell": 4}, "on_each_pair's_order": {"agree": 316, "disagree": 2, "too_close_to_tell": 33}, "mean_difference": -0.0381, "mean_absolute_difference_as_percent_of_the_mean_size": 23.3, "mean_absolute_difference_in_changes_between_members_as_percent_of_their_mean_size": 19.8}, "optB88-vdW against rev-vdW-DF2": {"on_each_member's_sign": {"agree": 22, "disagree": 0, "too_close_to_tell": 5}, "on_each_pair's_order": {"agree": 319, "disagree": 0, "too_close_to_tell": 32}, "mean_difference": 0.0367, "mean_absolute_difference_as_percent_of_the_mean_size": 13.6, "mean_absolute_difference_in_changes_between_members_as_percent_of_their_mean_size": 9.5}, "RPBE against rev-vdW-DF2": {"on_each_member's_sign": {"agree": 20, "disagree": 0, "too_close_to_tell": 7}, "on_each_pair's_order": {"agree": 304, "disagree": 9, "too_close_to_tell": 38}, "mean_difference": 0.0141, "mean_absolute_difference_as_percent_of_the_mean_size": 27.7, "mean_absolute_difference_in_changes_between_members_as_percent_of_their_mean_size": 25.4}}}, {"quantity": "the barrier, as the rise from the reactants to the highest of them, the top and the products, in eV", "methods_and_checks": ["Plane-wave PAW DFT. rev-vdW-DF2 made the structures and vibrations, from starts that learned potentials proposed, and r²SCAN+rVV10, optB88-vdW and RPBE are single points on those structures. optB88-vdW is close kin to rev-vdW-DF2, so their agreement shows little, and RPBE has no dispersion, so it binds large fragments too weakly. A star marks what is adsorbed. Each fragment is alone in its cell on a clean face, where a film that grows is crowded and rough. Energies are electronic, with no zero-point energy unless they say so. Against 15 barriers of small molecules on Ru, Rh, Ir and NiAl, derived from measurements (three are those of functionals that match molecular beams, one of them RPBE), the mean absolute error was 0.41 eV (46% of the mean size) in rev-vdW-DF2, 0.50 (55%) in r²SCAN+rVV10, 0.35 (39%) in optB88-vdW and 0.16 (18%) in RPBE. On average rev-vdW-DF2 put the 7 from the gas 0.56 eV (77%) too low, the 5 splittings on the surface 0.29 eV (31%) too low and the 3 recombinations 0.28 eV (22%) too high. In rev-vdW-DF2, 29 differences between them of over 0.2 eV (0.87 on average) were 58% off, and 86% had the right sign. So rev-vdW-DF2 missed our pass mark (0.2 eV and 25%, with differences under 50% off and 85% right in sign). RPBE met it. Trends between faces are barely tested. No measured case had a halogen, a precursor or a large ligand, or was on Mo or a silicide. In all 26 whole reactions that were checked against tabulated enthalpies (of metal halides, carbonyls and RuO₄), all four methods put the way from the gaseous precursor to the film too far uphill, by a mean 1.6 to 1.9 eV a molecule (47% to 57% of the mean size). Their spread doesn't show this error, and how it's shared among the steps is unknown."]}]}